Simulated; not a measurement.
{"formula": "MgAu6Zn5", "space_group": "Cmmm", "property": "electric field gradients and quadrupole couplings", "method": {"name": "r²SCAN", "program": "dft", "known_error": "In our tests on 74 crystals, 83 quadrupole couplings of various elements lay typically 10% from the measured ones, and within 25% four times in five, though small ones can be far off."}, "notes": ["Spin–orbit coupling is left out, which can move the gradients at and beside Au. In our tests it moved some heavy elements' by next to nothing, and Bi's in Bi₂Se₃ by over half."], "caution": "Some of these results are doubtful; see the notes after them.", "values": {"sites": null}, "structure": {"cell": {"a": 4.467, "b": 13.381, "c": 6.38}, "sites": [["Mg", "2a", 0, 0, 0], ["Au", "4l", 0, 0.5, 0.2568], ["Au", "8n", 0, 0.1713, 0.2516], ["Zn", "2d", 0, 0, 0.5], ["Zn", "4i", 0, 0.3375, 0], ["Zn", "4j", 0, 0.3364, 0.5]], "relaxed_in": "r²SCAN", "starting_structure": "a calculated one from the Alexandria database"}, "ground_state": {"method": "r²SCAN", "program": "dft", "energy_above_hull_meV_per_atom": 9, "magnetic_order": "none"}, "notes_on_the_results": {"notes": ["The gradients are for atoms at rest. Vzz is the tensor's principal value of largest size, in 10²¹ V/m², and η its asymmetry. C_Q is the size of eQVzz/h, for ¹⁹⁷Au, which has spin 3/2 and Q = +547 mb (Stone, IAEA, INDC(NDS)-0833, 2021). A site's number counts its element's sites in the structure's order. None is given as a value, since a gradient at Au didn't settle.", "The gradient at Au1 didn't settle, since its Vzz of about +3.55 changes by 1.10 on a coarser mesh of k-points.", "The gradient at Au2 didn't settle, since its Vzz of about +3.43 changes by 1.18 on a coarser mesh of k-points.", "Vzz at other sites: Mg −0.08 (with η = 0.95, so of unsure sign), Zn1 +0.93, Zn2 −0.33, Zn3 −0.50.", "At another element's site that isn't called unsure, a coarser mesh of k-points may change the gradient by up to a quarter, or by 0.04 × 10²¹ V/m² where it is small.", "The remaining notes are on the crystal's structure and ground state.", "The crystal's relaxation began in space group C2/m with 12 atoms in the primitive cell, and ended within 0.03 Å of the higher symmetry of space group Cmmm."]}, "run_times": {"this_property": ["r²SCAN single point with electric field gradients, 2 runs (12 atoms, 800 eV cutoff): 40 s (960 k-points) and 41 s (480 k-points) on 16 vCPUs."]}}